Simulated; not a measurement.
{"formula": "Na3PS4", "space_group": "P-42_1c", "property": "relaxed structure and ground state", "method": {"name": "r²SCAN", "program": "dft", "in_general": "The crystal is relaxed with density functional theory in a plane-wave PAW code, using r²SCAN, a meta-GGA functional, with spin. DFT starts from a learned potential's guess (PET-MAD or PET-OMat) where that lies near the starting structure, and from the starting structure too where the guess goes far. A few collinear magnetic orders are tried wherever a moment survives, and the relaxation keeps the starting symmetry unless such an order lowers it. All this is at 0 K, for perfectly ordered crystals, without zero-point energy, spin–orbit coupling, a Hubbard U or long-range dispersion forces."}, "structure": {"cell": {"a": 6.925, "c": 7.114}, "sites": [["Na", "2a", 0, 0, 0], ["Na", "4d", 0, 0.5, 0.0844], ["P", "2b", 0, 0, 0.5], ["S", "8e", 0.151, 0.1914, 0.3349]], "relaxed_in": "r²SCAN", "starting_structure": "a measured one from the Crystallography Open Database", "before_relaxation": {"space_group": "P-42_1c", "cell": {"a": 6.959, "c": 7.083}, "sites": [["Na", "2a", 0, 0, 0], ["Na", "4d", 0, 0.5, 0.0719], ["P", "2b", 0, 0, 0.5], ["S", "8e", 0.1545, 0.1859, 0.3339]]}}, "values": {"volume_Å3_per_atom": 21.32, "density_g_per_cm3": 2.22, "formation_energy_eV_per_atom": -1.056, "cohesive_energy_eV_per_atom": 3.36, "band_gap_eV": 2.68, "least_direct_gap_eV": 2.68, "magnetic_order": "none"}, "measured": ["Measured at 300 K: a = 6.959 Å and c = 7.083 Å (Nishimura et al., Journal of Materials Chemistry A, 2017; COD 7229732). The relaxed volume is 0.5% smaller. In the measured cell, the relaxed fractional coordinates put every atom within 0.09 Å of its measured place."], "notes_on_the_results": {"notes": ["Relaxed Na₃PS₄: space group P-42_1c, 16 atoms in the primitive cell, 21.32 Å³ per atom, 2.22 g/cm³", "Neighbours: Na1 has 8 S (4 at 2.92 and 4 at 3.43 Å) [NaS₈ triangular dodecahedron]. Na2 has 6 S (2 at 2.82 and 4 at 2.97 Å). P has 4 S at 2.06 Å. S has 1 P at 2.06 Å and 5 Na (4 at 2.82 to 2.97 and 1 at 3.43 Å). The shortest Na–Na distance is 3.51 Å and Na–P 3.51 Å.", "Formation energy: −1.056 eV per atom, from bcc Na (space group Im-3m), black P (space group Cmce; measured enthalpies usually start from red P or else from white P, which lies higher) and orthorhombic S₈ (space group Fddd).", "Magnetism: no moments survive from a start with parallel spins.", "Band gap (r²SCAN): 2.68 eV, direct, at Γ."]}, "run_times": {"this_calculation": ["r²SCAN single point, 2 runs (16 atoms): 10 s (36 k-points, spin-polarised) and 27 s (108 k-points) on 4 vCPUs.", "r²SCAN relaxation (16 atoms, 36 k-points, 5 steps): 11 s on 4 vCPUs (AMD EPYC).", "r²SCAN single point with band energies (16 atoms, 36 k-points, bands at 42 k-points): 20 s on 16 vCPUs (Intel Xeon).", "r²SCAN single point with band energies (16 atoms, 36 k-points, bands at 3 k-points): 14 s on 4 vCPUs (Intel Xeon).", "Together these used 9.5 vCPU-minutes."]}}